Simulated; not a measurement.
{"formula": "Zn2NiSeO6", "space_group": "C2/c", "property": "dielectric response", "method": {"name": "r²SCAN+U (U = 2.4 eV on Ni) finite displacements for the vibrations and the Born charges, by forces and Berry phases, and HSE06 perturbation theory for the electronic permittivity, at 0 K, in its magnetic order", "program": "dft", "known_error": "In our tests of this method on magnetic insulators in which HSE06 gave a value, most of them with a U, the electronic permittivity was typically 5% from the measured one (12 crystals, whose mean errors reached 10%), and the static one typically 7% (15, many measured at room temperature, whose mean errors reached 21%)."}, "notes": ["The indices and the reflectance, at normal incidence, hold well below the gap and above the vibrations, and the polarisability is by Clausius and Mossotti's relation. A single permittivity is a mean over directions, and the single index and the reflectance follow from the mean electronic permittivity. The principal indices are listed lowest first, and the birefringence is their spread.", "Tensors have x along a and y in the plane of a and b, and a Born tensor is that of the atom at its site's listed position, with a row for each direction of the field. An element's sites are numbered in the structure's order.", "The listed frequencies are harmonic, at Γ and transverse, with each degenerate set given once. Stability away from Γ wasn't calculated.", "The remaining notes are on the crystal's structure and ground state.", "In our tests on oxides of divalent Mn or Ni, the gap in r²SCAN with a U was mostly too narrow, by up to 1.8 eV.", "r²SCAN+U can choose the wrong magnetic order, or give one to a crystal that really has none."], "caution": "Some of these results are doubtful; see the notes after them.", "values": {"static_permittivity": 11.2, "electronic_permittivity": 3.99, "ionic_permittivity": 7.21, "refractive_index": 2.0, "principal_refractive_indices": [1.943, 2.02, 2.026], "birefringence": 0.083, "reflectance_below_the_gap": 0.111, "electronic_polarisability_Å3_per_formula_unit": 12.5, "static_permittivity_tensor": [[12.9, 0, -0.6], [0, 10.6, 0], [-0.6, 0, 10.1]], "electronic_permittivity_tensor": [[3.78, 0, -0.04], [0, 4.08, 0], [-0.04, 0, 4.1]], "born_charges_e": [{"site": "Zn", "mean": 2.29, "tensor": [[2.47, 0.04, 0.09], [0.13, 2.2, 0.13], [0.02, -0.15, 2.21]]}, {"site": "Ni", "mean": 1.9, "tensor": [[1.21, 0, -0.05], [0, 2.22, 0], [-0.1, 0, 2.27]]}, {"site": "Se", "mean": 4.85, "tensor": [[4.45, 0, -0.57], [0, 5.16, 0], [-0.17, 0, 4.95]]}, {"site": "O1", "mean": -1.78, "tensor": [[-1.4, 0.24, -0.34], [0.31, -1.64, 0.1], [-0.28, -0.02, -2.3]]}, {"site": "O2", "mean": -1.93, "tensor": [[-2.06, -0.29, 0.09], [-0.17, -2.0, 0.17], [0, 0.19, -1.71]]}, {"site": "O3", "mean": -1.96, "tensor": [[-1.83, 0.67, 0.47], [0.73, -2.24, -0.16], [0.4, -0.13, -1.82]]}], "infrared_active_frequencies_cm-1": [115, 130, 156, 171, 190, 213, 219, 268, 288, 293, 316, 374, 376, 377, 438, 449, 467, 505, 521, 555, 569, 575, 623, 656, 672, 715, 719], "permittivity_that_each_adds": [0.43, 1.22, 0.16, 0.96, 0.06, 0.08, 0.19, 0.0, 0.49, 0.12, 0.26, 0.03, 0.06, 0.13, 0.94, 0.74, 0.09, 0.35, 0.04, 0.38, 0.2, 0.06, 0.01, 0.07, 0.04, 0.04, 0.05], "other_optical_frequencies_cm-1": [97, 125, 141, 152, 152, 161, 173, 195, 240, 245, 259, 295, 304, 335, 374, 390, 404, 459, 474, 486, 499, 516, 553, 585, 609, 612, 617, 653, 708, 730], "highest_polar_longitudinal_frequency_cm-1": 755}, "structure": {"cell": {"a": 9.399, "b": 8.744, "c": 5.152, "beta": 96.38}, "sites": [["Zn", "8f", 0.1832, 0.0987, 0.2902], ["Ni", "4e", 0, 0.4155, 0.25], ["Se", "4e", 0, 0.76, 0.25], ["O", "8f", 0.1024, 0.2556, 0.061], ["O", "8f", 0.1089, 0.3994, 0.6245], ["O", "8f", 0.1202, 0.1017, 0.6419]], "relaxed_in": "r²SCAN+U (U = 2.4 eV on Ni)", "starting_structure": "a calculated one from the Alexandria database"}, "ground_state": {"method": "r²SCAN+U", "program": "dft", "energy_above_hull_meV_per_atom": 35, "magnetic_order": "ferromagnetic", "kind_of_order_is_decided_in_this_method": false}, "notes_on_the_results": {"notes": ["Those differ slightly, which adds to the error of any difference between the runs, and can by itself fail a check.", "Perturbation theory here doesn't take r²SCAN with spin, so the electronic permittivity is HSE06's, on the same structure. The field's k-mesh was a little too coarse. So HSE06's response is corrected by half of the change that PBEsol+U shows from that mesh to a converged one, since HSE06's electronic permittivity changed by about that share in our tests. Uncorrected, the mean electronic permittivity is 3.93.", "Of the 7.21 that the ions add to the mean permittivity, 1.22 comes from the vibration at 130 cm⁻¹ (kinetic energy 56% O, 25% Zn and 12% Ni), 0.96 from that at 171 cm⁻¹ (53% Zn, 33% Ni and 13% O) and 0.94 from that at 438 cm⁻¹ (76% O and 19% Se). The lowest vibration that adds 0.1 or more is at 115 cm⁻¹ (61% Zn, 23% O and 11% Ni), and adds 0.43. The polar vibrations' mean frequency, weighted by what each adds and taken over inverse squares, is 202 cm⁻¹.", "The lowest optical vibration's kinetic energy is 71% Zn, 14% Se and 11% O, and the highest one's 97% O.", "Where the gap without exact exchange is narrow or closed, as it is here, HSE06's electronic permittivity can be far off.", "The structure's symmetry forbids piezoelectricity.", "For comparison, the crystal was relaxed again and calculated wholly in PBEsol, with a U of 6.2 eV on Ni. Its volume there is 0.1% larger. Its gap on the k-mesh is then 1.00 eV. That gives a mean electronic permittivity of 4.82 and a static one of 12.3, with the lowest vibration at 94 cm⁻¹. That relaxation, and any run in PBEsol with phonons or Berry phases, count in this record's times, but not in its values.", "The remaining notes are on the crystal's structure and ground state.", "The magnetic order is undecided, since the lowest states are too close to rank with confidence.", "The gap depends on the order: in r²SCAN+U and on the same k-points, another state, with opposed spins and no net moment, has a gap that is 0.14 eV wider."]}, "run_times": {"this_property": ["r²SCAN+U finite-difference Γ-point phonons with their ground state (20 atoms, 75 k-points, spin-polarised): 7.8 min on 16 vCPUs (Intel Xeon).", "r²SCAN+U single point with Berry-phase polarisation, 31 runs (20 atoms, 150 k-points, spin-polarised): 8 to 90 s each on 16 vCPUs, summing to 21 min.", "HSE06 single point (20 atoms, 24 k-points, spin-polarised): 18 s on 16 vCPUs (AMD EPYC).", "HSE06 DFPT permittivity and Born charges with their ground state (20 atoms, 24 k-points, spin-polarised): 41 min on 32 vCPUs (Intel Xeon).", "PBEsol+U single point, 2 runs (20 atoms, spin-polarised): 9 s (48 k-points) and 27 s (196 k-points) on 4 vCPUs.", "PBEsol+U single point (20 atoms, 180 k-points, spin-polarised): 23 s on 16 vCPUs (Intel Xeon).", "PBEsol+U single point with band energies, 2 runs (20 atoms, 180 k-points, spin-polarised): 9 s (bands at 10 k-points) and 38 s (bands at 79 k-points) on 16 vCPUs.", "PBEsol+U DFPT permittivity and Born charges with their ground state (20 atoms, 24 k-points, spin-polarised): 2.5 min on 16 vCPUs (Intel Xeon).", "PBEsol+U DFPT permittivity and Born charges with their ground state (20 atoms, 108 k-points, further k-points of its own for the field's response, spin-polarised): 64 s on 16 vCPUs (AMD EPYC).", "PBEsol+U relaxation, 2 runs (20 atoms, spin-polarised): 16 s (90 k-points, 2 steps) and 21 s (48 k-points, 6 steps) on 4 vCPUs.", "PBEsol+U single point with band energies, 2 runs (20 atoms, 196 k-points, spin-polarised): 25 s (bands at 10 k-points) and 75 s (bands at 80 k-points) on 4 vCPUs.", "PBEsol+U DFPT Γ-point phonons, permittivity and Born charges with their ground state (20 atoms, 108 k-points, further k-points of its own for the field's response, spin-polarised): 2.3 min on 16 vCPUs (AMD EPYC).", "Together these used 32 vCPU-hours."]}}